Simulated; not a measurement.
{"formula": "CsBO2", "space_group": "R-3c", "property": "elastic stiffness", "method": {"name": "r²SCAN, from the stresses under strains of about 1% with the atoms relaxed, at 0 K", "program": "dft", "known_error": "In our tests of r²SCAN on semiconductors and insulators without moments, the bulk modulus was typically 6% from the measured one (167 crystals), and the shear modulus 4%, mostly too high (57)."}, "notes": ["The constants are the independent ones, in Voigt's notation, with x along a and y in the plane of a and b.", "The first three moduli are a polycrystal's, as Hill's means of Reuss's and Voigt's bounds, and they give the sound speeds and the Debye temperature. The hydrostatic bulk modulus is a single crystal's, in the limit of zero pressure. The minimum conductivity is Cahill's estimate of what vibrations alone would carry in the same solid fully disordered, at high temperature, and isn't the crystal's.", "An elastically stable crystal can still have unstable vibrations.", "The remaining notes are on the crystal's structure and ground state.", "The gap in r²SCAN is typically 20 to 30% too narrow, by our tests."], "structure": {"cell": {"a": 13.704, "c": 8.364}, "sites": [["Cs", "18e", 0.4407, 0, 0.25], ["B", "18e", 0.1056, 0, 0.25], ["O", "18e", 0.2017, 0, 0.25], ["O", "18e", 0.8992, 0, 0.25]], "relaxed_in": "r²SCAN", "starting_structure": "a measured one from the Crystallography Open Database"}, "values": {"bulk_modulus_GPa": 27.0, "shear_modulus_GPa": 8.2, "young_modulus_GPa": 22.3, "poisson_ratio": 0.36, "elastically_stable": true, "elastic_constants_GPa": {"C11": 50.1, "C12": 31.2, "C13": 21.8, "C33": 23.7, "C44": 8.5, "C14": -1.0}, "density_g_per_cm3": 3.86, "hydrostatic_bulk_modulus_GPa": 23.6, "bulk_modulus_bounds_GPa": [23.6, 30.4], "shear_modulus_bounds_GPa": [7.9, 8.6], "universal_anisotropy_index": 0.73, "bulk_over_shear_modulus": 3.29, "young_moduli_along_x_y_z_GPa": [25.7, 25.7, 12.0], "linear_compressibilities_along_x_y_z_per_TPa": [1.95, 1.95, 38.6], "longitudinal_sound_speed_km_per_s": 3.13, "transverse_sound_speed_km_per_s": 1.46, "mean_sound_speed_km_per_s": 1.64, "debye_temperature_K": 184, "minimum_lattice_thermal_conductivity_W_per_m_K": 0.47}, "measured": ["Measured on CsBO2 (cubic): density 3.7 g/cm³ (approximate)."], "ground_state": {"method": "r²SCAN", "program": "dft", "energy_above_hull_meV_per_atom": 0, "magnetic_order": "none"}, "run_times": {"this_property": ["r²SCAN relaxation in a fixed cell for the elastic constants, 5 runs (24 atoms, 54 k-points): from 14 s (4 steps) to 24 s (6 steps) on 16 vCPUs (AMD EPYC), summing to 1.7 min."]}}